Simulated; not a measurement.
{"series": "A surface atom desorbs with its end groups (the atom's end groups: F₂; the atom's bonds to the solid: 2; the earlier steps: 1 × HF; what leaves with it: F₂)", "what_changes": "the surface and its site", "about": "These values are gathered from the members' own records, and the series may have further members that aren't given here. A pair of members is compared in the methods that have both. The methods disagree on it if two put it in opposite orders, each by more than any stated margin, and it's otherwise too close to tell if one is within that margin. Signs are counted likewise. A percentage is null where the mean size is within the margin. Agreement between methods doesn't show that they're right.", "quantities": [{"quantity": "the reaction energy, in eV", "methods_and_checks": ["Plane-wave PAW DFT on slabs in the DFT code, with no zero-point terms. A learned potential proposed the structures, r²SCAN+rVV10 converged them, and any other method is a single point on those. Against seven measured activation energies of eliminations from silanes, halodisilanes and germanes in the gas, r²SCAN+rVV10 with zero-point terms was off by 0.18 eV on average (8%), and missed our mark on the changes between like reactions (0.28 eV off, or about 100% of their mean size). On those molecules ωB97M-V (7%) and CCSD(T) (5%) met our marks. Taking SiF₂, SiCl₂, GeCl₂ or GeBr₂ out of a whole dimer on a perfect (100) terrace needed about twice the energy that their measured desorption temperatures imply (2.1 eV or 93% more, for an assumed prefactor of 10¹⁴ per second), which missed our mark, so a real face probably loses them by another route. RPBE has no dispersion term, so can put a state that dispersion binds, as it does a large adsorbed molecule, far too high. The methods' agreement is therefore also counted without it."], "members": [{"member": "Si(100)-(2×1), with one H on each dimer atom; site 1; (*Si)₂SiF₂", "note": "Its own record lists a doubt.", "r²SCAN+rVV10": 3.56, "HSE06-D3(BJ)": 3.59, "rev-vdW-DF2": 2.97, "RPBE": 2.39}, {"member": "Si(111), with one H on each top Si atom; site 1; (*Si)₂SiF₂", "r²SCAN+rVV10": 3.26, "HSE06-D3(BJ)": 3.26, "rev-vdW-DF2": 2.65, "RPBE": 2.04}], "agreement": {"margin": 0.03, "all methods but RPBE": {"on_each_member's_sign": {"agree": 2, "disagree": 0}, "on_each_pair's_order": {"agree": 1, "disagree": 0}}, "all methods": {"on_each_member's_sign": {"agree": 2, "disagree": 0}, "on_each_pair's_order": {"agree": 1, "disagree": 0}}, "HSE06-D3(BJ) against r²SCAN+rVV10": {"on_each_member's_sign": {"agree": 2, "disagree": 0}, "on_each_pair's_order": {"agree": 1, "disagree": 0}, "mean_difference": 0.015, "mean_absolute_difference_as_percent_of_the_mean_size": 0.4, "mean_absolute_difference_in_changes_between_members_as_percent_of_their_mean_size": 10.0}, "rev-vdW-DF2 against r²SCAN+rVV10": {"on_each_member's_sign": {"agree": 2, "disagree": 0}, "on_each_pair's_order": {"agree": 1, "disagree": 0}, "mean_difference": -0.6, "mean_absolute_difference_as_percent_of_the_mean_size": 17.6, "mean_absolute_difference_in_changes_between_members_as_percent_of_their_mean_size": 6.7}, "RPBE against r²SCAN+rVV10": {"on_each_member's_sign": {"agree": 2, "disagree": 0}, "on_each_pair's_order": {"agree": 1, "disagree": 0}, "mean_difference": -1.19, "mean_absolute_difference_as_percent_of_the_mean_size": 35.0, "mean_absolute_difference_in_changes_between_members_as_percent_of_their_mean_size": 16.7}}}]}